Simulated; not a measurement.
{"formula": "TaSe2", "space_group": "P-3m1", "property": "one free layer's structure and bands, and the energy to peel it off the crystal", "method": {"name": "r²SCAN+rVV10", "program": "dft", "known_error": "In our tests its exfoliation energies lay within the wide scatter of measurements for three crystals and 35% under the one measurement for a fourth, and of gapless layers only graphene has been compared, whose work function it put 0.3 eV too low."}, "notes": ["The layer's values leave out spin–orbit coupling.", "The shortest contact between the crystal's layers is Se–Se.", "The layer was relaxed with about 14 Å of vacuum between its images, keeping its symmetry, and wasn't tested for distortions or unstable vibrations. Its cell is converged to about 0.3% by its stress, with any steps made between relaxations in fixed cells.", "The space group and the ground state are the bulk crystal's, as are the sizes of the errors in the later notes, though their warnings about the method hold for the layer too."], "values": {"exfoliation_energy_meV_per_Å2": 24.2, "exfoliation_energy_meV_per_atom": 85, "layer_band_gap_eV": 0.0, "layer_states_at_fermi_level_per_eV_per_atom": 0.57, "layer_work_function_eV": 4.78, "layer_magnetic_order": "none", "layer_thickness_between_outermost_nuclei_Å": 3.26, "layer_strain_when_freed_percent": 0.2, "layer_spacing_in_the_crystal_Å": 6.31, "shortest_contact_between_layers_Å": 3.64}, "structure": {"free_layer": {"layer_group_in_its_standard_setting": "p-3m1", "cell": {"a": 3.491, "b": 3.491, "gamma": 120.0}, "columns": ["element", "x", "y", "height_Å"], "atoms": [["Ta", 0.0, 0.0, 0.0], ["Se", 0.3333, 0.6667, -1.631], ["Se", 0.6667, 0.3333, 1.631]], "relaxed_in": "r²SCAN+rVV10"}, "bulk_crystal": {"cell": {"a": 3.485, "c": 6.306}, "sites": [["Ta", "1a", 0, 0, 0], ["Se", "2d", "1/3", "2/3", 0.2592]], "relaxed_in": "r²SCAN+rVV10", "starting_structure": "a calculated one from the Materials Project"}}, "ground_state": {"method": "r²SCAN+rVV10", "program": "dft", "energy_above_hull_meV_per_atom": 28, "magnetic_order": "none"}, "notes_on_the_results": {"notes": ["The remaining notes are on the crystal's structure and ground state.", "The crystal lies 28 meV per atom above another structure of this formula, a measured one (COD 2310532) in space group P6_3/mmc."]}, "run_times": {"this_property": ["r²SCAN+rVV10 single point, 8 runs (3 atoms): from 4 s (256 k-points, cell with vacuum) to 23 s (2,816 k-points) on 4 vCPUs, summing to 93 s.", "r²SCAN+rVV10 single point (3 atoms, 2,816 k-points): 12 s on 16 vCPUs (AMD EPYC).", "r²SCAN+rVV10 relaxation in a fixed cell, 3 runs (3 atoms, 256 k-points, cell with vacuum): from 8 s (3 steps) to 9 s (4 steps) on 4 vCPUs, summing to 26 s.", "r²SCAN+rVV10 single point with band energies (3 atoms, 256 k-points, bands at 168 k-points, cell with vacuum): 20 s on 4 vCPUs (AMD EPYC).", "Together these used 12 vCPU-minutes."]}}